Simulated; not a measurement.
{"formula": "Rb2PtAs2S6", "space_group": "P-3", "property": "relaxed structure and formation energy", "method": {"name": "r²SCAN+rVV10", "program": "dft"}, "notes": ["A learned potential took the relaxation's first steps, and DFT finished it. No distortion of lower symmetry was looked for, except any that an order of spins or orbitals brings, so the crystal may be unstable against one.", "The values with spin–orbit coupling rest on a further run, with no atom moved. All the others leave it out.", "The hull is built from a list of measured and predicted phases of these elements, in the same method. Most of those were relaxed by a learned potential and then loosely by DFT, which in a few left the potential's cell as it was.", "In our tests the cohesive energies of 22 transition metals missed by 0.4 eV per atom on average, and a compound carries its elements' errors in proportion.", "The formation energy is relative to bcc Rb, fcc Pt, grey As and orthorhombic S₈.", "Our list of phases has no other structure of this formula, so none was compared."], "caution": "Some of these results are doubtful; see the notes after them.", "structure": {"cell": {"a": 6.533, "c": 7.361}, "sites": [["Rb", "2d", "1/3", "2/3", 0.4124], ["Pt", "1a", 0, 0, 0], ["As", "2d", "1/3", "2/3", 0.9556], ["S", "6g", 0.1164, 0.3273, 0.7978]], "relaxed_in": "r²SCAN+rVV10", "before_relaxation": {"source": "a calculated one, made by putting other elements into a structure from the Materials Project or the Crystallography Open Database and relaxing it with the learned potential PET-OMat", "space_group": "P-3", "cell": {"a": 6.615, "c": 7.512}, "sites": [["Rb", "2d", "1/3", "2/3", 0.4096], ["Pt", "1a", 0, 0, 0], ["As", "2d", "1/3", "2/3", 0.9558], ["S", "6g", 0.1153, 0.3277, 0.8011]]}}, "values": {"formation_energy_eV_per_atom": -0.683, "energy_above_hull_meV_per_atom": 8, "cohesive_energy_eV_per_atom": 3.62, "band_gap_eV": 0.97, "gap_is_direct": false, "least_direct_gap_eV": 1.5, "density_g_per_cm3": 4.32, "volume_Å3_per_atom": 24.73, "magnetic_order": "none", "formation_energy_with_spin_orbit_eV_per_atom": -0.684, "band_gap_with_spin_orbit_eV": 1.01, "least_direct_gap_with_spin_orbit_eV": 1.53, "dimensions_of_bonding": 3, "is_polar": false, "nearest_neighbours_Å": {"As–S": 2.27, "Pt–S": 2.4, "Rb–S": 3.34}, "neighbours": {"Rb": "9 S (3 at 3.34, 3 at 3.44 and 3 at 3.90 Å) and 1 As at 3.36 Å [1 more As at 4.00 Å]", "Pt": "6 S at 2.40 Å [PtS₆ octahedron, angles 85 to 95°]", "As": "3 S at 2.27 Å and 1 Rb at 3.36 Å", "S": "1 As at 2.27 Å, 1 Pt at 2.40 Å (As–S–Pt 109°) and 3 Rb (1 at 3.34, 1 at 3.44 and 1 at 3.90 Å)"}, "shortest_distances_of_other_pairs_Å": {"Rb–Rb": 3.99}, "lowest_mixture_of_other_formulas": [{"formula": "RbAsS3", "space_group": "P2_1", "share_of_atoms": 0.519, "formation_energy_eV_per_atom": -0.645, "structure_is_by_analogy": true}, {"formula": "Rb3AsS4", "space_group": "Pnma", "share_of_atoms": 0.208, "formation_energy_eV_per_atom": -1.069, "structure_is_from": "Alexandria"}, {"formula": "PtS2", "space_group": "P-3m1", "share_of_atoms": 0.195, "formation_energy_eV_per_atom": -0.444, "structure_is_from": "the Materials Project"}, {"formula": "PtAs2", "space_group": "Pa-3", "share_of_atoms": 0.078, "formation_energy_eV_per_atom": -0.599, "structure_is_from": "the Materials Project"}], "energy_above_that_mixture_meV_per_atom": 8}, "notes_on_the_results": {"notes": ["Through its 6 S, Pt shares corners with 6 As. Through its 3 S, As shares corners with 3 Pt. That count leaves out Rb.", "No moments survive from a start with parallel spins.", "The band gap is indirect, from A to M. The least direct gap lies at a point near k = (0.34, 0, 0.36). Here k is in the reciprocal axes of the conventional cell.", "At its size, the gap in r²SCAN+rVV10 is typically 20 to 40% too narrow, by our tests, and can be under half the real one."], "on_the_method": {"known_error": "On compounds with a large volume per atom in our tests, it missed measured formation enthalpies by 0.06 eV per atom and volumes by 1.7% on average. Its competing phases and elements may have used any of our builds. Put on one zero, their energies agreed within 0.13 meV per atom in nine of ten, but about one magnetic run in fifty ended in another state."}}, "run_times": {"relaxation_and_ground_state": ["r²SCAN+rVV10 single point, 3 runs (11 atoms): from 12 s (36 k-points, spin-polarised) to 21 s (144 k-points) on 4 vCPUs, summing to 45 s.", "r²SCAN+rVV10 relaxation (11 atoms, 81 k-points, 6 steps): 8 s on 16 vCPUs (AMD EPYC).", "r²SCAN+rVV10 single point with band energies, 2 runs (11 atoms, 5×5×5 k-mesh): 5 s (bands at 104 k-points) and 5 s (bands at 49 k-points) on 16 vCPUs (AMD EPYC).", "r²SCAN+rVV10+SOC single point with band energies (11 atoms, 4×4×4 k-mesh, bands at 10 k-points): 8 s on 16 vCPUs (AMD EPYC).", "Together these used 9.9 vCPU-minutes."]}}